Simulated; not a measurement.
{"formula": "Y3Mg3RhAu2", "space_group": "P-62m", "property": "relaxed structure and formation energy", "method": {"name": "r²SCAN", "program": "our DFT code", "known_error": "On alloys and other crystals with few anions or none in our tests, it missed measured formation enthalpies by 0.05 eV per atom and volumes by 1.5% on average. Its competing phases and elements may have used any of our builds. Put on one zero, their energies agreed within 0.13 meV per atom in nine of ten, but about one magnetic run in fifty ended in another state."}, "notes": ["A learned potential took the relaxation's first steps, and DFT finished it. No distortion of lower symmetry was looked for, except any that an order of spins or orbitals brings, so the crystal may be unstable against one.", "The values with spin–orbit coupling rest on a further run, with no atom moved. All the others leave it out. In our tests on six compounds, our DFT code and VASP differed by 0.01 eV per atom on average in the coupling's effect on the formation energy.", "The hull is built from a list of measured and predicted phases of these elements, in the same method. Most of those were relaxed by a learned potential and then loosely by DFT, which in a few left the potential's cell as it was.", "In our tests the cohesive energies of 22 transition metals missed by 0.4 eV per atom on average, and a compound carries its elements' errors in proportion.", "The states at the Fermi level are averaged over about 0.1 eV.", "The formation energy is relative to hcp Y (ferromagnetic in r²SCAN, unlike the real metal; the moments lower that metal by about 40 meV per Y atom), hcp Mg, fcc Rh and fcc Au.", "Our list of phases has no other structure of this formula, so none was compared."], "values": {"formation_energy_eV_per_atom": -0.693, "energy_above_hull_meV_per_atom": 21, "cohesive_energy_eV_per_atom": 4.0, "band_gap_eV": 0.0, "states_at_fermi_level_per_eV_per_atom": 0.95, "unenhanced_sommerfeld_coefficient_mJ_per_K2_per_mol_of_atoms": 2.24, "density_g_per_cm3": 6.99, "volume_Å3_per_atom": 22.09, "magnetic_order": "none", "formation_energy_with_spin_orbit_eV_per_atom": -0.717, "band_gap_with_spin_orbit_eV": 0.0, "states_at_fermi_level_with_spin_orbit_per_eV_per_atom": 0.86, "dimensions_of_bonding": 3, "is_polar": false, "nearest_neighbours_Å": {"Mg–Rh": 2.73, "Mg–Au": 2.89, "Y–Rh": 2.99}, "neighbours": {"Y": "1 Rh at 2.99 Å, 4 Au at 3.08 Å and 6 Mg (4 at 3.33 and 2 at 3.38 Å)", "Mg": "2 Rh at 2.73 Å, 2 Au at 2.89 Å, 2 Mg at 3.06 Å and 6 Y (4 at 3.33 and 2 at 3.38 Å)", "Rh": "6 Mg at 2.73 Å and 3 Y at 2.99 Å", "Au": "3 Mg at 2.89 Å and 6 Y at 3.08 Å"}, "shortest_distances_of_other_pairs_Å": {"Y–Y": 3.91}, "lowest_mixture_of_other_formulas": [{"formula": "YMgAu", "space_group": "P-62m", "share_of_atoms": 0.667, "formation_energy_eV_per_atom": -0.738, "structure_is_from": "the Materials Project"}, {"formula": "YMgRh", "space_group": "Pnma", "share_of_atoms": 0.333, "formation_energy_eV_per_atom": -0.664, "structure_is_by_analogy": true}], "energy_above_that_mixture_meV_per_atom": 21}, "structure": {"cell": {"a": 7.414, "c": 4.176}, "sites": [["Y", "3f", 0.4027, 0, 0], ["Mg", "3g", 0.7621, 0, 0.5], ["Rh", "1a", 0, 0, 0], ["Au", "2d", "1/3", "2/3", 0.5]], "relaxed_in": "r²SCAN", "before_relaxation": {"source": "a calculated one from the Open Quantum Materials Database", "space_group": "P-62m", "cell": {"a": 7.428, "c": 4.176}, "sites": [["Y", "3f", 0.4022, 0, 0], ["Mg", "3g", 0.761, 0, 0.5], ["Rh", "1a", 0, 0, 0], ["Au", "2d", "1/3", "2/3", 0.5]]}}, "notes_on_the_results": {"notes": ["No lower state came from starting with parallel or opposed spins."]}, "run_times": {"relaxation_and_ground_state": ["The learned potential PET-MAD, first guess at the structure, which DFT may not use (9 atoms): 12 s on 4 vCPUs (AMD EPYC).", "Our DFT code, r²SCAN single point, 12 runs (9 atoms): from 10 s (225 k-points, light settings) to 31 s (225 k-points, spin-polarised, light settings) on 4 vCPUs (AMD EPYC), summing to 3.7 min.", "Our DFT code, r²SCAN single point, 8 runs (18 atoms, spin-polarised, light settings): from 14 s (5×5×5 k-mesh) to 53 s (162 k-points) on 16 vCPUs (AMD EPYC), summing to 3.6 min.", "Our DFT code, r²SCAN relaxation (9 atoms, 225 k-points, 6 steps): 27 s on 4 vCPUs (AMD EPYC).", "Our DFT code, r²SCAN relaxation (9 atoms, 588 k-points, 5 steps): 14 s on 16 vCPUs (AMD EPYC).", "Our DFT code, r²SCAN single point with band energies (9 atoms, 270 k-points, bands at 120 k-points): 12 s on 16 vCPUs (AMD EPYC).", "Our DFT code, r²SCAN single point with density of states (9 atoms, 112 k-points, 896-point k-mesh for the density of states): 21 s on 4 vCPUs (AMD EPYC).", "Our DFT code, r²SCAN+SOC single point with density of states (9 atoms, 112 k-points, 896-point k-mesh for the density of states): 22 s on 16 vCPUs (AMD EPYC).", "Together these used 89 vCPU-minutes."]}}